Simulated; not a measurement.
{"formula": "SbP5O15", "space_group": "P2_1/m", "property": "band gap", "method": {"name": "HSE06, without phonons or spin–orbit coupling, but for the values that name the coupling", "program": "dft", "known_error": "In our tests on 31 oxides and halides of Zn, Cd, Ga, In, Ge, Sn or Sb, HSE06's gap was nearly always narrower than the measured one, by 0.55 eV on average."}, "notes": ["The change that spin–orbit coupling makes to the gap is from HSE06 made self-consistent with it.", "Coordinates of k are in the reciprocal axes of the conventional cell."], "caution": "The crystal's structure or ground state is in some doubt; see the notes after the results.", "values": {"band_gap_eV": 2.71, "gap_type": "indirect", "valence_top_at": "zone-boundary point k = (0.5, 0, 0)", "conduction_bottom_at": "Γ", "least_direct_gap_eV": 2.76, "least_direct_gap_at": "Γ", "band_gap_with_spin_orbit_eV": 2.72, "least_direct_gap_with_spin_orbit_eV": 2.77}, "structure": {"cell": {"a": 5.253, "b": 13.673, "c": 7.707, "beta": 102.22}, "sites": [["Sb", "2a", 0, 0, 0], ["P", "2e", 0.1876, 0.25, 0.4281], ["P", "4f", 0.1755, 0.082, 0.6611], ["P", "4f", 0.4907, 0.1416, 0.0107], ["O", "2e", 0.0494, 0.25, 0.2421], ["O", "2e", 0.4703, 0.25, 0.494], ["O", "2e", 0.5024, 0.25, 0.0783], ["O", "4f", 0.0407, 0.5635, 0.2271], ["O", "4f", 0.0543, 0.1614, 0.5297], ["O", "4f", 0.2368, 0.601, 0.9392], ["O", "4f", 0.2974, 0.5038, 0.6049], ["O", "4f", 0.3038, 0.0848, 0.0991], ["O", "4f", 0.3925, 0.1461, 0.8085]], "relaxed_in": "r²SCAN+rVV10", "starting_structure": "a calculated one from the Alexandria database"}, "ground_state": {"method": "r²SCAN+rVV10", "program": "dft", "energy_above_hull_meV_per_atom": 96, "band_gap_eV": 1.61, "band_gap_with_spin_orbit_eV": 1.62, "magnetic_order": "none"}, "notes_on_the_results": {"notes": ["The remaining notes are on the crystal's structure and ground state.", "The crystal's relaxation moved far from the starting structure."]}, "run_times": {"this_property": ["HSE06 single point with band energies (42 atoms, 24 k-points, bands at 5 k-points): 33 s on 32 vCPUs (Intel Xeon).", "HSE06 single point with band energies (42 atoms, 8 k-points, bands at 1 k-point): 20 s on 16 vCPUs (AMD EPYC).", "HSE06+SOC single point with band energies (42 atoms, 8 k-points, bands at 1 k-point): 2.1 min on 32 vCPUs (Intel Xeon).", "Together these used 91 vCPU-minutes."]}}